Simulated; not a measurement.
{"formula": "Ba2Sr3Ca2", "space_group": "C2/m", "property": "relaxed structure and formation energy", "method": {"name": "r²SCAN", "program": "dft", "known_error": "On alloys and other crystals with few anions or none in our tests, it missed measured formation enthalpies by 0.05 eV per atom and volumes by 1.5% on average. Its competing phases and elements may have used any of our builds. Put on one zero, their energies agreed within 0.13 meV per atom in nine of ten, but about one magnetic run in fifty ended in another state."}, "notes": ["DFT took every step of the relaxation. No distortion of lower symmetry was looked for, except any that an order of spins or orbitals brings, so the crystal may be unstable against one.", "The hull is built from a list of measured and predicted phases of these elements, in the same method. Most of those were relaxed by a learned potential and then loosely by DFT, which in a few left the potential's cell as it was.", "The states at the Fermi level are averaged over about 0.1 eV.", "A label such as Sr1 counts that element's sites, in the structure's order.", "The formation energy is relative to bcc Ba, fcc Sr (ferromagnetic in r²SCAN, unlike the real metal; the moments lower that metal by about 8 meV per Sr atom) and fcc Ca."], "caution": "Some of these results are doubtful; see the notes after them.", "values": {"formation_energy_eV_per_atom": 0.001, "energy_above_hull_meV_per_atom": 14, "cohesive_energy_eV_per_atom": 1.95, "band_gap_eV": 0.0, "states_at_fermi_level_per_eV_per_atom": 0.5, "unenhanced_sommerfeld_coefficient_mJ_per_K2_per_mol_of_atoms": 1.18, "density_g_per_cm3": 2.66, "volume_Å3_per_atom": 55.11, "magnetic_order": "none", "kind_of_order_is_decided_in_this_method": false, "dimensions_of_bonding": 3, "is_polar": false, "nearest_neighbours_Å": {"Sr–Ca": 4.01, "Ba–Ca": 4.14}, "neighbours": {"Ba": "4 Ca (2 at 4.14 and 2 at 4.20 Å), 4 Sr (2 at 4.32, 1 at 4.77 and 1 at 4.87 Å) and 5 Ba (2 at 4.35, 1 at 4.44 and 2 at 4.70 Å)", "Sr1": "4 Ca at 4.01 Å, 8 Sr (4 at 4.17, 2 at 4.70 and 2 at 4.83 Å) and 2 Ba at 4.87 Å", "Sr2": "2 Ca at 4.02 Å, 7 Sr (4 at 4.17, 2 at 4.70 and 1 at 4.83 Å) and 3 Ba (2 at 4.32 and 1 at 4.77 Å) [2 more Ca at 4.64 to 4.82 Å]", "Ca": "4 Sr (2 at 4.01 and 2 at 4.02 Å) and 4 Ba (2 at 4.14 and 2 at 4.20 Å)"}, "lowest_mixture_of_other_formulas": [{"formula": "Sr2Ca", "space_group": "P-3m1", "share_of_atoms": 0.577, "formation_energy_eV_per_atom": -0.01, "structure_is_from": "our own calculations"}, {"formula": "Ba13Sr2", "space_group": "P-1", "share_of_atoms": 0.33, "formation_energy_eV_per_atom": -0.022, "structure_is_from": "Alexandria"}, {"formula": "Ca", "share_of_atoms": 0.093}], "energy_above_that_mixture_meV_per_atom": 14}, "structure": {"cell": {"a": 15.291, "b": 4.703, "c": 10.858, "beta": 98.84}, "sites": [["Ba", "4i", 0.1317, 0, 0.4377], ["Sr", "2a", 0, 0, 0], ["Sr", "4i", 0.2832, 0, 0.8557], ["Ca", "4i", 0.4261, 0, 0.2646]], "relaxed_in": "r²SCAN", "before_relaxation": {"source": "a calculated one from the Alexandria database", "space_group": "C2/m", "cell": {"a": 17.58, "b": 4.326, "c": 10.404, "beta": 108.88}, "sites": [["Ba", "4i", 0.1312, 0, 0.437], ["Sr", "2a", 0, 0, 0], ["Sr", "4i", 0.2842, 0, 0.8557], ["Ca", "4i", 0.4242, 0, 0.2667]]}}, "notes_on_the_results": {"notes": ["The crystal's relaxation moved far from the starting structure.", "Started from a learned potential's guess instead, DFT relaxes the crystal into another form, which isn't clearly lower.", "Another structure of this formula, one from Alexandria in space group C2/m too, with much the same sites, lies 7 meV per atom above the crystal.", "No lower state came from starting with parallel or opposed spins. No moments are counted, by the atomic spheres and the net moment, but the run that gives its energy is spin-polarised, which the real crystal may not be. Its spin density's absolute value adds up to 0.52 μB per atom. Other results here may be for a state without spin. A rougher run with a net moment of 1 μB held in the primitive cell lay 8.7 meV per atom lower, so a state with moments probably lies lower. In the run that had moments, the largest on an atom was 0.12 μB."]}, "run_times": {"relaxation_and_ground_state": ["The learned potential PET-MAD, first guess at the structure, which DFT may not use (7 atoms): 14 s on 4 vCPUs (Intel Xeon).", "r²SCAN single point, 16 runs (7 atoms): from 9 s (96 k-points, light settings) to 2.5 min (96 k-points, spin-polarised, light settings) on 4 vCPUs (AMD EPYC), summing to 12 min.", "r²SCAN single point, 12 runs (14 atoms, spin-polarised, light settings): from 23 s (54 k-points) to 71 s (48 k-points) on 16 vCPUs (AMD EPYC), summing to 7.8 min.", "r²SCAN relaxation, 17 runs: from 13 s (7 atoms, 108 k-points, 4 steps) to 5.6 min (14 atoms, 60 k-points, spin-polarised, 18 steps) on 16 vCPUs (AMD EPYC), summing to 26 min.", "r²SCAN single point with band energies, 3 runs (7 atoms, bands at 178 k-points): from 14 s (120 k-points) to 62 s (240 k-points, spin-polarised) on 16 vCPUs (AMD EPYC), summing to 93 s.", "Together these used 10 vCPU-hours."]}}